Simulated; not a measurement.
{"formula": "Ca4PtGa3", "space_group": "Pmm2", "property": "phonon-limited electrical resistivity", "method": {"name": "Harmonic phonons and their coupling to the electrons by linear response in PBEsol, with spin–orbit coupling, and then the Boltzmann equation, whose result our own script scales to the converged plasma energy", "program": "dft", "known_error": "In our tests on 16 heavy metals it gave 0.6 to 1.3 times the measured resistivities, and typically 0.85 times."}, "notes": ["The mesh of phonons stands for a supercell 11 Å wide. The electrons' smearing of 0.4 eV, with which the phonons were calculated, can hide a weak charge-density wave. For the sums over the Fermi surface, the phonons and their coupling were interpolated onto a much denser mesh.", "The resistivity that is given without an axis is the inverse of the conductivity's mean over directions, the mean free path is a mean too, and the plasma energy a root mean square.", "In our tests on 19 superconductors, which were without spin–orbit coupling, λ in PBEsol missed the value inferred from experiment by a factor of 1.4 on average.", "It's in PBEsol since we don't run r²SCAN's linear response with spin–orbit coupling."], "caution": "Some of these results are doubtful; see the notes after them.", "values": {"resistivity_300K_microohm_cm": 48, "resistivity_by_axis_300K_microohm_cm": {"a": 36, "b": 38, "c": 120}, "resistivity_rise_300K_percent_per_K": 0.35, "resistivity_77K_microohm_cm": 9.8, "resistivity_of_8nm_wire_along_best_of_three_axes_300K_microohm_cm": 45, "current_weighted_mean_free_path_300K_nm": 4.6, "drude_lifetime_300K_fs": 8.9, "electronic_thermal_conductivity_by_wiedemann_franz_300K_W_per_m_K": 15, "plasma_energy_eV": 3.4, "plasma_energy_by_axis_eV": {"a": 4.3, "b": 3.4, "c": 1.9}, "root_mean_square_fermi_speed_1e6_m_per_s": 0.41, "states_of_both_spins_at_fermi_level_per_eV_per_atom": 0.64, "electron_phonon_coupling_lambda": 0.4, "transport_electron_phonon_coupling": 0.51, "phonon_energy_below_which_half_of_the_transport_coupling_lies_meV": 9.3, "phonon_energy_below_which_half_of_the_resistivity_at_77K_lies_meV": 7.9}, "structure": {"cell": {"a": 4.233, "b": 4.323, "c": 11.084}, "sites": [["Ca", "1a", 0, 0, 0], ["Ca", "1b", 0, 0.5, 0.2962], ["Ca", "1c", 0.5, 0, 0.5157], ["Ca", "1d", 0.5, 0.5, 0.7954], ["Pt", "1a", 0, 0, 0.7099], ["Ga", "1b", 0, 0.5, 0.5946], ["Ga", "1c", 0.5, 0, 0.22], ["Ga", "1d", 0.5, 0.5, 0.0835]], "relaxed_in": "r²SCAN", "starting_structure": "a calculated one from the Alexandria database"}, "ground_state": {"method": "r²SCAN", "program": "dft", "energy_above_hull_meV_per_atom": 27, "magnetic_order": "none"}, "notes_on_the_results": {"notes": ["The values aren't for the structure given, but for the one to which it relaxes again in PBEsol without spin–orbit coupling, where its volume is 3.1% smaller and its cell's proportions change by 3%.", "The density of states is averaged over much less than 0.1 eV, and a mean over that range differs from it.", "In μΩ cm, the resistivity is 1207 times the transport coupling, λ_tr, over the square of the plasma energy in eV, times 0.98 for how fully 300 K excites the phonons, and times 0.92 for the rest: the current favours the states that scatter least, and the bands change within kT of the Fermi level. The rise with temperature and the value at 77 K are by Ziman's formula, which at 77 K lay 10 to 80% above the full Boltzmann equation in our tests.", "The wire is a square one along a, the best of three directions at right angles, whose walls scatter every electron diffusely. Wires in other directions may differ: in our two tests on cubic metals, they gave up to 7% more in NiAl, and about twice as much in ReO₃.", "The mean free path isn't scaled to the converged plasma energy, and its convergence with the mesh for the Fermi surface wasn't checked. With an eighth of the points on the mesh for the Fermi surface, the resistivity comes out within 1%, and the wire's differs by 1%. The full mesh's density of states is within 3% of the converged one. The phonons' own mesh wasn't refined. The phonons were calculated directly at none of the wavevectors that would double the primitive cell, so an instability there could be missed."]}, "run_times": {"this_property": ["PBEsol single point, 2 runs (8 atoms): 9 s (50 k-points) and 44 s (432 k-points) on 4 vCPUs (Intel Xeon).", "PBEsol relaxation (8 atoms, 196 k-points, 6 steps): 51 s on 4 vCPUs (Intel Xeon).", "PBEsol+SOC DFPT electron–phonon coupling with its ground state, Boltzmann resistivity and Eliashberg equations (8 atoms, 243 k-points, 9-point q-mesh, 4,608-point fine k- and q-mesh): 58 min on 60 vCPUs (Intel Xeon).", "Together these used 58 vCPU-hours."]}}